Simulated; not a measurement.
{"formula": "ScInO3", "space_group": "R-3", "property": "point defect", "of": {"defect": "Mg on Sc's site"}, "method": {"name": "HSE06 supercell at one k-point, with the atoms held where r²SCAN left them after a search in PBEsol, and corrected for its size", "program": "VASP 6.6.1, with our DFT code for the band gap and the permittivities, and pydefect 0.10.1 for the correction", "known_error": "Only two deep acceptors' levels were checked, which were 0.06 and 0.13 eV deeper than measured; it binds localised holes less deeply than our study in r²SCAN, by up to 2 eV in the widest gaps."}, "notes": ["Charges from +3 to −1 were calculated, in a supercell of 60 atoms whose images lie 9.6 Å apart. There, at one mean-value k-point, away from Γ, VASP relaxed 14 defect structures with PBEsol, and then, with r²SCAN, the best at each charge that the defect held. A relaxation stops, often at its first step in the second functional, once it is predicted to gain under 4 meV more in the first or 8 meV in the second, and that gain is counted. One that runs out of steps may have up to 50 meV left. The size correction (after Kumagai and Oba) uses a static permittivity of 14.4 to 16.0 by axis.", "Only the nearest neighbours are listed, so longer bonds may be left out.", "The remaining notes are on the crystal's structure and ground state.", "The gap in r²SCAN is typically 20 to 30% too narrow, by our tests."], "caution": "Some of these results are doubtful; see the notes after them.", "structure": {"cell": {"a": 5.418, "c": 14.408}, "sites": [["Sc", "6c", 0, 0, 0.1455], ["In", "6c", 0, 0, 0.3579], ["O", "18f", 0.0082, 0.3029, 0.7519]], "relaxed_in": "r²SCAN", "starting_structure": "a calculated one from the Open Quantum Materials Database"}, "values": {"host_band_gap_eV": 4.88, "stable_charges": null, "transition_levels": [{"charges": "+2/0", "above_valence_band_eV": null, "below_conduction_band_eV": null}, {"charges": "0/-1", "above_valence_band_eV": 0.72, "below_conduction_band_eV": 4.16}]}, "ground_state": {"method": "r²SCAN", "program": "our DFT code", "energy_above_hull_meV_per_atom": 37, "magnetic_order": "none"}, "notes_on_the_results": {"notes": ["VASP then ran HSE06 on four of the defect's structures and on the perfect cell, with the atoms held. Those are the states that were stable in r²SCAN or might become so, and the hybrid hasn't tested any other charge. The valence-band top is the perfect cell's highest level, moved by r²SCAN's step from its k-point to the true top, and the gap of 4.9 eV is HSE06's by our DFT code.", "The study in r²SCAN has these doubts. The closed shell at a charge of +1 came out unstable beside a stable open one, from whose structure it wasn't started. So a lower form or spin of it may have been missed, and its energy and levels aren't settled. By this method a hole also traps itself in the perfect crystal, by 0.43 eV, so no more than the rest of its depth binds it to the defect. The hybrid ran only on its structures, so a level beside a charge of +1 isn't settled here either.", "As the Fermi level rises through the gap, the defect's charge seems to go from +2 to 0, then −1. (+2/0) isn't settled, and came out 0.54 eV above the valence-band top and 4.34 eV below the conduction-band bottom. It takes more than one electron at once (negative U), and there the charge +1 lies 0.33 eV higher. (0/−1) lies 0.72 eV above the valence-band top and 4.16 eV below the conduction-band bottom.", "Counting from the valence-band top, the study from r²SCAN's energies, in the same gap, has (+2/0) unsettled at 0.24 eV; (0/−1) at 1.01 eV. That study's energy at a charge of 0 isn't plain r²SCAN's, whose self-interaction tends to spread a carrier. The trapped hole's energy is taken from its orbital, as calculated in the same structure without that carrier. Not all of that study's levels are settled.", "At a charge of −1, it has 6 O at 2.07 to 2.21 Å, where Sc had 6 O at 2.07 to 2.19 Å. At a charge of 0, with one unpaired electron and 75% of the atoms' spin on one O, it has 6 O at 2.05 to 2.21 Å, where Sc had 6 O at 2.07 to 2.19 Å. At a charge of +2, with one unpaired electron and 91% of the atoms' spin on two O, it has 6 O at 1.91 to 2.27 Å, where Sc had 6 O at 2.07 to 2.19 Å, and lies 0.5 Å off the site, and 2 O atoms have moved 0.7 to 0.8 Å towards the defect's site, and two O have formed a bond of 1.38 Å.", "At a charge of +2, HSE06 leaves a force of 1.6 eV/Å, net of any in the perfect cell, on an atom, so that state might gain up to some tenths of an eV by relaxing. With self-interaction taken out, the study in r²SCAN traps a hole 1.01 eV from the valence-band top, at a charge of 0. Methods can differ by half an eV or more on such a carrier, even on one structure.", "HSE06 often makes so wide a gap too narrow, by a few tenths of an eV or, in the widest, by over 2 eV, so levels may lie further from one edge or both than is given, and one just inside the true gap may be missed."]}, "run_times": {"this_property": ["Our DFT code, r²SCAN single point (10 atoms, 98 k-points): 6 s on 4 vCPUs (Intel Xeon 6975P-C).", "Our DFT code, HSE06 single point with band energies (10 atoms, 50 k-points, bands at 2 k-points): 25 s on 16 vCPUs (AMD EPYC).", "Our DFT code, r²SCAN single point with band energies (10 atoms, 196 k-points, bands at 4 k-points): 4 s on 4 vCPUs (AMD EPYC 9R45).", "Our DFT code, r²SCAN DFPT Γ-point phonons, permittivity and Born charges with their ground state (10 atoms, 98 k-points, further k-points of its own for the field's response): 34 s on 4 vCPUs (Intel Xeon Platinum 8488C).", "pydefect, finite-size charge corrections, 25 runs: 2 to 3 s each on 4 vCPUs, summing to 55 s.", "Its runs, timed or not, include those on the perfect crystal, and the semilocal search for the defect's structures."]}}